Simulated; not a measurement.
{"formula": "MgInCrO4", "space_group": "P4_122", "property": "refractive index and optical absorption", "method": {"name": "r²SCAN+U by independent particles, moved to HSE06's gap, without excitons, local fields, phonons or spin–orbit coupling", "program": "dft", "known_error": "We have no test on magnets, and in our tests on 54 other crystals with direct gaps over 1.2 eV, it missed the refractive index measured below the gap by 3% on average."}, "notes": ["In a magnet one shift for all transitions is crude, and those within an ion's own shell, which colour many such crystals, are missing.", "Spin–orbit coupling, which is left out, may change the gap and this spectrum.", "The onsets share the error of HSE06's gap. In our tests on 44 magnetic insulators of 3d metals, HSE06 missed the measured gap, mostly an edge of absorption, by 0.7 eV on average, and was usually too wide.", "The remaining notes are on the crystal's structure and ground state.", "In our tests on oxides, the gap in r²SCAN with a U missed measured ones by 0.5 eV on average, and was about as often too wide as too narrow.", "r²SCAN+U can choose the wrong magnetic order, or give one to a crystal that really has none."], "structure": {"cell": {"a": 6.13, "c": 8.595}, "sites": [["Mg", "4c", 0.2509, 0.2509, 0.375], ["In", "4a", 0, 0.2631, 0], ["Cr", "4b", 0.5, 0.2641, 0], ["O", "8d", 0.0283, 0.2661, 0.7481], ["O", "8d", 0.267, 0.4918, 0.9836]], "relaxed_in": "r²SCAN+U (U = 1 eV on Cr)", "starting_structure": "a calculated one from the Open Quantum Materials Database"}, "values": {"refractive_index_at_long_wavelengths": 1.93, "electronic_permittivity": 3.72, "refractive_index_at_589_nm": 1.97, "birefringence_at_long_wavelengths": 0.003, "birefringence_at_589_nm": 0.003, "abbe_number": 35, "onset_of_direct_absorption_at_1_per_μm_eV": 4.84, "onset_above_band_gap_eV": 0.71, "onset_of_direct_absorption_at_10_per_μm_eV": 5.77, "direct_absorption_at_589_nm_per_μm": 0, "efficiency_of_an_ideal_solar_cell_0.5_μm_thick_by_direct_absorption_percent": 0.0}, "ground_state": {"method": "r²SCAN+U", "program": "dft", "energy_above_hull_meV_per_atom": 42, "magnetic_order": "antiferromagnetic"}, "notes_on_the_results": {"notes": ["Every transition is moved up by 1.18 eV, which makes the least direct gap 4.13 eV, as in HSE06. That is also its band gap.", "The transition across r²SCAN+U's least direct gap is forbidden or nearly so: its Kane energy 2|p|²/m is under 0.01 eV. The first transition at that point whose mean Kane energy is 1 eV or more lies 1.42 eV higher.", "Direct absorption that is under 1 per μm, but can still matter in a thick piece, begins at the least direct gap of 4.13 eV.", "The polarisations' onsets lie close together: their spread, from where one reaches 1 per μm to where all do, is 0.02 eV.", "Up to 11 eV, the mean ε₂, smoothed by 0.1 eV, has peaks of 5.0 at 7.0 eV and 4.7 at 8.1 eV."]}, "run_times": {"this_property": ["HSE06 single point with band energies (56 atoms, 8 k-points, bands at 2 k-points, spin-polarised): 1.8 min on 32 vCPUs (Intel Xeon).", "r²SCAN+U single point with independent-particle optics (56 atoms, 54 k-points, 432 bands, k·p interpolation between the k-points, spin-polarised): 3.0 min on 16 vCPUs (AMD EPYC).", "r²SCAN+U single point with independent-particle optics (56 atoms, 54 k-points, 1 k-point for the optics, 122 empty bands, spin-polarised): 94 s on 16 vCPUs (AMD EPYC).", "Together these used 2.2 vCPU-hours."]}}